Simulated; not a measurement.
{"property": "adsorption energy", "adsorbate": "C4F8", "adsorbate_name": "octafluorocyclobutane", "adsorbate_formula": "C4F8", "surface": "bare Rh(111)", "series": ["Adsorption of the fluorocarbons on bare Rh(111), changing the carbon frame", "Adsorption of C4F8 on the close-packed faces of bare metals, changing the metal"], "definition": "The energy of the slab with one adsorbate, less those of the relaxed clean slab and the free adsorbate, so that a negative one means binding. It has no zero-point, thermal or spin–orbit term.", "method": "Plane-wave PAW DFT, with a dipole correction and Gaussian smearing of 0.2 eV, extrapolated to none. r²SCAN+rVV10 relaxed the slabs at a cutoff of 570 eV with a shifted 2×2 mesh, and their energies are single points with a Γ-centred 3×3 mesh. rev-vdW-DF2 and vdW-DF2 each relaxed the lowest structure and its references again, with no search of its own (so a looser form may be lower in it) and with the slab scaled to its own lattice, at 510 eV (570 for vdW-DF2). The free adsorbate is in a box, at Γ with 0.01 eV of smearing, relaxed from a conformer that the learned potential OrbMol chose. The DFT code's cutoffs are the middle of a smooth edge, and its single points have its search for lower electronic states. The slab's runs have no spin, though r²SCAN+rVV10 would lower the clean one's free energy at this smearing by 0.10 eV by making it magnetic, which is probably an artefact.", "slab": "The slab was cut from the bulk crystal, with 4 atomic layers. The lowest 2 are held at the bulk's places. Its cell has 64 Rh, and one adsorbate on one side, which is 1.01 per nm².", "search": "The learned potential PET-MAD with D3 and another learned potential proposed poses from 240 starts and 48 further moves. DFT took a few steps in 10 trials, and went on to relax 4. The search was for the whole molecule, and didn't look for its reactions, whose products may lie much lower. Starts were put in contact, so a barrier may lie between the gas and a structure here.", "known_errors": "Against 16 measured energies of NH₃ and small organic molecules on Cu, Ag, Au and Pt, r²SCAN+rVV10 failed our check. It missed them by 0.22 eV on average (31% of their mean), always binding too strongly, and changes between like cases by 0.22 eV (42%). The other methods' errors in the energies were 11% in rev-vdW-DF2, 34% in vdW-DF2 and 55% in RPBE (4 cases). None of those adsorbates had F. Against the RPA on its own structures, on Cu, Ru, Mo and TiN, r²SCAN+rVV10 bound molecules more strongly by 0.42 eV on average (44%, in 38 cases), and atoms and radicals by 0.45 eV (12%, in 17). rev-vdW-DF2 did so by 21% and 13%. In 70 random cases, two searches that were at least as thorough as this one differed by over 0.05 eV in five (by up to 1.2 eV, or about 50%), and in a sixth only one of them found a minimum with the molecule whole. So a lower structure is missed in a few per cent or more. In 25 cases, 1.3 to 2 times the area moved the energy by 0.02 eV on average (1%), and 0.19 at most. On ten metallic faces two more held layers moved CO's and O's energies by 0.06 eV on average (2%), and by 0.13 at most.", "adsorption_energy_eV": {"r²SCAN+rVV10": -0.47, "rev-vdW-DF2": -0.29, "vdW-DF2": -0.33}, "agreement": "The 3 functionals agree on the sign. They span 0.18 eV, or 38% of r²SCAN+rVV10's value.", "in_r²SCAN+rVV10": {"geometry": {"about": "A bond here is a distance within 0.4 Å of the sum of two covalent radii, or 0.3 Å with H.", "binding": "No atom of it is within bonding distance of the surface, and it has no ordinary hydrogen bond.", "pair_that_comes_nearest_to_a_bond_ang": {"adsorbate F to surface Rh": 3.0}, "height_of_its_lowest_F_over_the_outermost_Rh_ang": 2.96, "its_most_changed_bonds_free_and_adsorbed_ang": {"C–F": [[1.331, 1.342], [1.331, 1.342], [1.34, 1.331], [1.34, 1.331]]}, "largest_move_in_the_slab_but_for_H_ang": {"Rh": 0.01}, "shortest_distance_to_its_periodic_images_ang": 6.77}, "parts_of_the_energy_eV": {"straining_the_slab": 0.0, "straining_the_adsorbate": 0.01, "joining_the_two_in_those_shapes": -0.48}, "rVV10's_term_within_the_whole_eV": -0.38, "bader_charges_e": {"net_on_the_adsorbate's_atoms": -0.08}, "dipole_of_the_free_adsorbate_debye": 0.0, "work_function_clean_and_covered_eV": [5.23, 4.98], "d_band_centre_of_the_clean_site_from_the_fermi_level_eV": {"Rh": -1.91}, "structure": {"about": "In Å, from the slab's nearest atom, with z along the outward normal.", "cell_ang": [[10.714, 0.0, 0.0], [-5.357, 9.279, 0.0], [0.0, 0.0, 27.0]], "adsorbate": ["F -2.21 0.43 5.38", "C -1.63 0.75 4.21", "F -2.39 0.32 3.20", "C -0.12 0.32 4.14", "F 0.30 -0.43 5.16", "F 0.20 -0.27 2.98", "C 0.31 1.83 4.21", "F 1.06 2.25 3.19", "F 0.88 2.15 5.37", "C -1.21 2.26 4.13", "F -1.63 3.01 5.15", "F -1.53 2.84 2.97"], "nearest_atoms_of_the_slab": ["Rh 0.00 0.00 0.00", "Rh -1.34 2.32 0.00", "Rh 1.34 2.32 0.00", "Rh -2.68 0.00 0.00", "Rh -2.68 4.64 0.00", "Rh 1.34 -2.32 0.00", "Rh 0.00 4.64 0.00", "Rh 2.68 0.00 0.00", "Rh -4.02 2.32 0.00", "Rh -1.34 -2.32 0.00"]}}, "as_the_other_functionals_relaxed_it": {"rev-vdW-DF2": {"lattice_longer_by_percent": 0.6, "distance_from_its_F_to_Rh_ang": 3.27}, "vdW-DF2": {"lattice_longer_by_percent": 4.3, "distance_from_its_F_to_Rh_ang": 3.24}}, "orbital_levels_from_the_vacuum_eV": {"about": "An empty level within 1.2 eV of the vacuum is left out.", "r²SCAN+rVV10": {"free_adsorbate": {"highest_filled": -8.22, "lowest_empty": -1.9}}}, "runs_below": "They are those on the slab with its adsorbate, and any that ran out of memory. The references' had like inputs, and are left out with their warnings. The first steps were stopped after six on purpose, which the DFT code can call a failure.", "run_times": ["relaxations with a learned potential, and not DFT (76 atoms): 15 s on one shared H100.", "search for poses with the learned potential PET-MAD-S 1.6.0 and D3 (76 atoms): 1,024 s on 16 vCPUs (AMD EPYC).", "r²SCAN+rVV10 first steps from several poses in the DFT code, 3 runs (76 atoms): 611 to 1,742 s each on 8 vCPUs (AMD EPYC, Intel Xeon).", "r²SCAN+rVV10 relaxation, 3 runs (76 atoms): 110 to 182 s each on 8 vCPUs (Intel Xeon).", "r²SCAN+rVV10 single point, 4 runs (76 atoms): 348 to 1,104 s each on 8 vCPUs (AMD EPYC, Intel Xeon).", "rev-vdW-DF2 relaxation (76 atoms): 389 s on 8 vCPUs (AMD EPYC).", "rev-vdW-DF2 single point (76 atoms): 108 s on 8 vCPUs (AMD EPYC).", "vdW-DF2 relaxation (76 atoms): 102 s on 8 vCPUs (AMD EPYC).", "vdW-DF2 single point (76 atoms): 175 s on 8 vCPUs (Intel Xeon)."]}